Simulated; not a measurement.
{"series": "Ions by the loss of X from Ga(OEt)X2, in the gas", "what_changes": "the ligand X", "about": "These values are gathered from the members' own records, and the series may have further members that aren't given here. A pair of members is compared in the methods that have both. The methods disagree on it if two put it in opposite orders, each by more than any stated margin, and it's otherwise too close to tell if one is within that margin. Signs are counted likewise. A percentage is null where the mean size is within the margin. Agreement between methods doesn't show that they're right.", "quantities": [{"quantity": "the threshold at 0 K of dissociative attachment, with the electron on what is lost, in eV", "methods_and_checks": ["A threshold is the least energy that an electron has to bring for the parts at rest, with no barrier or resonance calculated, and a negative one means that the step gives out energy. Single points in PySCF, in a triple-zeta basis with diffuse functions (quadruple zeta for CCSD(T)), on ωB97X-D3(BJ) structures, with a shared spin–orbit shift and, unless the value is vertical, zero-point energy. A member may never have been made. Each ion has the lowest form that any start reached. Other isomers weren't searched for, and may lie lower. Thresholds of attachment aren't checked against measurements."], "members": [{"member": "e⁻ + GaH2(OEt) → GaH(OEt) + H⁻ (X = H)", "ωB97M-V": 2.6, "PBE0-D3(BJ)": 2.63, "r²SCAN-D4": 2.56, "B2GP-PLYP-D3(BJ)": 2.79, "CCSD(T)": 2.69}, {"member": "e⁻ + GaMe2(OEt) → GaMe(OEt) + CH3⁻ (X = Me)", "ωB97M-V": 3.15, "PBE0-D3(BJ)": 3.16, "r²SCAN-D4": 3.05, "B2GP-PLYP-D3(BJ)": 3.19, "CCSD(T)": 3.18}], "agreement": {"margin": 0.05, "all methods": {"on_each_member's_sign": {"agree": 2, "disagree": 0}, "on_each_pair's_order": {"agree": 1, "disagree": 0}}, "PBE0-D3(BJ) against ωB97M-V": {"on_each_member's_sign": {"agree": 2, "disagree": 0}, "on_each_pair's_order": {"agree": 1, "disagree": 0}, "mean_difference": 0.02, "mean_absolute_difference_as_percent_of_the_mean_size": 0.7, "mean_absolute_difference_in_changes_between_members_as_percent_of_their_mean_size": 3.6}, "r²SCAN-D4 against ωB97M-V": {"on_each_member's_sign": {"agree": 2, "disagree": 0}, "on_each_pair's_order": {"agree": 1, "disagree": 0}, "mean_difference": -0.07, "mean_absolute_difference_as_percent_of_the_mean_size": 2.4, "mean_absolute_difference_in_changes_between_members_as_percent_of_their_mean_size": 10.9}, "B2GP-PLYP-D3(BJ) against ωB97M-V": {"on_each_member's_sign": {"agree": 2, "disagree": 0}, "on_each_pair's_order": {"agree": 1, "disagree": 0}, "mean_difference": 0.115, "mean_absolute_difference_as_percent_of_the_mean_size": 4.0, "mean_absolute_difference_in_changes_between_members_as_percent_of_their_mean_size": 27.3}, "CCSD(T) against ωB97M-V": {"on_each_member's_sign": {"agree": 2, "disagree": 0}, "on_each_pair's_order": {"agree": 1, "disagree": 0}, "mean_difference": 0.06, "mean_absolute_difference_as_percent_of_the_mean_size": 2.1, "mean_absolute_difference_in_changes_between_members_as_percent_of_their_mean_size": 10.9}}}, {"quantity": "the threshold at 0 K of dissociative ionisation, in eV", "methods_and_checks": ["A threshold is the least energy that an electron has to bring for the parts at rest, with no barrier or resonance calculated, and a negative one means that the step gives out energy. Single points in PySCF, in a triple-zeta basis with diffuse functions (quadruple zeta for CCSD(T)), on ωB97X-D3(BJ) structures, with a shared spin–orbit shift and, unless the value is vertical, zero-point energy. A member may never have been made. Each ion has the lowest form that any start reached. Other isomers weren't searched for, and may lie lower. The check that follows covers only the members that are marked as within it. On 16 measured thresholds of dissociative ionisation (of halomethanes, three hydrides and three carbonyls), ωB97M-V is off by a mean of 0.25 eV (2.1%), which passes the limit of 3% that was set beforehand, as do its trends."], "members": [{"member": "e⁻ + GaH2(OEt) → GaH(OEt)⁺ + H + 2 e⁻ (X = H)", "ωB97M-V": 10.24, "PBE0-D3(BJ)": 10.14, "r²SCAN-D4": 10.24, "B2GP-PLYP-D3(BJ)": 10.16, "CCSD(T)": 10.31}, {"member": "e⁻ + GaMe2(OEt) → GaMe(OEt)⁺ + CH3 + 2 e⁻ (X = Me)", "ωB97M-V": 9.6, "PBE0-D3(BJ)": 9.51, "r²SCAN-D4": 9.42, "B2GP-PLYP-D3(BJ)": 9.51, "CCSD(T)": 9.68}], "agreement": {"margin": 0.05, "all methods": {"on_each_member's_sign": {"agree": 2, "disagree": 0}, "on_each_pair's_order": {"agree": 1, "disagree": 0}}, "PBE0-D3(BJ) against ωB97M-V": {"on_each_member's_sign": {"agree": 2, "disagree": 0}, "on_each_pair's_order": {"agree": 1, "disagree": 0}, "mean_difference": -0.095, "mean_absolute_difference_as_percent_of_the_mean_size": 1.0, "mean_absolute_difference_in_changes_between_members_as_percent_of_their_mean_size": 1.6}, "r²SCAN-D4 against ωB97M-V": {"on_each_member's_sign": {"agree": 2, "disagree": 0}, "on_each_pair's_order": {"agree": 1, "disagree": 0}, "mean_difference": -0.09, "mean_absolute_difference_as_percent_of_the_mean_size": 0.9, "mean_absolute_difference_in_changes_between_members_as_percent_of_their_mean_size": 28.1}, "B2GP-PLYP-D3(BJ) against ωB97M-V": {"on_each_member's_sign": {"agree": 2, "disagree": 0}, "on_each_pair's_order": {"agree": 1, "disagree": 0}, "mean_difference": -0.085, "mean_absolute_difference_as_percent_of_the_mean_size": 0.9, "mean_absolute_difference_in_changes_between_members_as_percent_of_their_mean_size": 1.6}, "CCSD(T) against ωB97M-V": {"on_each_member's_sign": {"agree": 2, "disagree": 0}, "on_each_pair's_order": {"agree": 1, "disagree": 0}, "mean_difference": 0.075, "mean_absolute_difference_as_percent_of_the_mean_size": 0.8, "mean_absolute_difference_in_changes_between_members_as_percent_of_their_mean_size": 1.6}}}, {"quantity": "the threshold at 0 K of dissociative attachment, with the electron on what remains, in eV", "methods_and_checks": ["A threshold is the least energy that an electron has to bring for the parts at rest, with no barrier or resonance calculated, and a negative one means that the step gives out energy. Single points in PySCF, in a triple-zeta basis with diffuse functions (quadruple zeta for CCSD(T)), on ωB97X-D3(BJ) structures, with a shared spin–orbit shift and, unless the value is vertical, zero-point energy. A member may never have been made. Each ion has the lowest form that any start reached. Other isomers weren't searched for, and may lie lower. Thresholds of attachment aren't checked against measurements."], "members": [{"member": "e⁻ + GaH2(OEt) → GaH(OEt)⁻ + H (X = H)", "ωB97M-V": 1.78, "PBE0-D3(BJ)": 1.75, "r²SCAN-D4": 1.8, "B2GP-PLYP-D3(BJ)": 1.84, "CCSD(T)": 1.83}, {"member": "e⁻ + GaMe2(OEt) → GaMe(OEt)⁻ + CH3 (X = Me)", "ωB97M-V": 1.71, "PBE0-D3(BJ)": 1.71, "r²SCAN-D4": 1.55, "B2GP-PLYP-D3(BJ)": 1.73, "CCSD(T)": 1.72}], "agreement": {"margin": 0.05, "all methods": {"on_each_member's_sign": {"agree": 2, "disagree": 0}, "on_each_pair's_order": {"agree": 0, "disagree": 0, "too_close_to_tell": 1}}, "PBE0-D3(BJ) against ωB97M-V": {"on_each_member's_sign": {"agree": 2, "disagree": 0}, "on_each_pair's_order": {"agree": 0, "disagree": 0, "too_close_to_tell": 1}, "mean_difference": -0.015, "mean_absolute_difference_as_percent_of_the_mean_size": 0.9, "mean_absolute_difference_in_changes_between_members_as_percent_of_their_mean_size": 42.9}, "r²SCAN-D4 against ωB97M-V": {"on_each_member's_sign": {"agree": 2, "disagree": 0}, "on_each_pair's_order": {"agree": 1, "disagree": 0}, "mean_difference": -0.07, "mean_absolute_difference_as_percent_of_the_mean_size": 5.2, "mean_absolute_difference_in_changes_between_members_as_percent_of_their_mean_size": 257.1}, "B2GP-PLYP-D3(BJ) against ωB97M-V": {"on_each_member's_sign": {"agree": 2, "disagree": 0}, "on_each_pair's_order": {"agree": 1, "disagree": 0}, "mean_difference": 0.04, "mean_absolute_difference_as_percent_of_the_mean_size": 2.3, "mean_absolute_difference_in_changes_between_members_as_percent_of_their_mean_size": 57.1}, "CCSD(T) against ωB97M-V": {"on_each_member's_sign": {"agree": 2, "disagree": 0}, "on_each_pair's_order": {"agree": 1, "disagree": 0}, "mean_difference": 0.03, "mean_absolute_difference_as_percent_of_the_mean_size": 1.7, "mean_absolute_difference_in_changes_between_members_as_percent_of_their_mean_size": 57.1}}}]}